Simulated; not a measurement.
{"formula": "FeSn", "space_group": "P6/mmm", "property": "dilute substitutional solute", "of": {"solute": "Ru"}, "method": {"name": "r²SCAN supercell, relaxed in a fixed cell and corrected for its strain", "program": "dft", "known_error": "In pure non-magnetic metals, plain r²SCAN missed 22 measured heats of solution by 0.13 eV on average and up to 0.5, 32 changes of volume by 0.6 Å³ and up to 3.8, with transition metals' the worst, and 18 bindings with a vacancy by 0.07 eV and up to 0.2, and all three heats at saturation were 0.3 to 0.7 eV too high; no compound was checked; no magnet was checked in this functional."}, "notes": ["One atom of Ru took the place of one of Fe or Sn in a ferromagnetic supercell of 48 atoms that repeats every 10.5 Å, and the atoms were relaxed in the fixed cell. Each of three unlike sites was calculated.", "An element's sites are numbered in the order in which the structure lists them.", "The values leave out spin–orbit coupling.", "The remaining notes are on the crystal's structure and ground state.", "r²SCAN puts the magnetic metals Cr, Fe and Co too low in energy beside many of their compounds, so one that has been made can seem unstable, most of all where that element is among its competing phases. r²SCAN puts grey tin, the reference for Sn, about 0.1 eV per atom too far below white tin, the metal (against the real difference in Mehl et al., arXiv:2010.07168). So a metal's formation energy can be about 0.1 eV too high for each Sn atom, as our fit to measured intermetallics also finds, with a wide scatter. That changes its energy above the hull only where elemental Sn is a competing phase.", "r²SCAN can give a metal moments that are too large, or that the real one lacks, and can choose the wrong order."], "values": {"replaces": "Fe", "heat_of_solution_from_its_element_eV": -0.39, "chemical_potential_of_the_replaced_atom_for_that_heat_from_its_element_eV": 0.0, "heat_of_solution_at_saturation_eV": 0.16, "change_of_volume_Å3_per_solute_atom": 3.7, "solute_moment_μB": 0.5}, "structure": {"cell": {"a": 5.31, "c": 4.515}, "sites": [["Fe", "3f", 0.5, 0, 0], ["Sn", "1a", 0, 0, 0], ["Sn", "2d", "1/3", "2/3", 0.5]], "relaxed_in": "r²SCAN", "starting_structure": "a measured one from the Crystallography Open Database"}, "ground_state": {"method": "r²SCAN", "program": "dft", "energy_above_hull_meV_per_atom": 69, "magnetic_order": "ferromagnetic"}, "notes_on_the_results": {"notes": ["Its heat of solution on Fe is −0.39 eV, counted from hcp Ru (space group P6_3/mmc), so dissolving it gives off heat. By these energies the host lies above a mixture of other phases, and so can't grow in equilibrium. The conditions that those would set stand in for its growth, with a chemical potential, counted from the element at 0 K, of 0.00 eV for Fe. The heat would be 1.01 eV on Sn2 and 2.10 eV on Sn1. At saturation the heat on Fe is 0.16 eV, with chemical potentials, counted from the elements at 0 K, of −0.55 eV for Ru and 0.00 eV for Fe, in equilibrium with elemental Fe, elemental Sn and solid Ru₃Sn₇ from the Materials Project. The higher the heat at saturation, the less dissolves. The host lies 69 meV per atom above its competing phases of other formulas, and is taken as level with them for the chemical potentials, which is a convention: setting them by the host and some of those phases could move a heat by many times that much.", "With the Ru on Fe, relaxing moves the nearest atoms: 4 Fe by 0.07 Å outwards; 6 Sn by 0.01 Å outwards. The Ru stays on the site, and as nearest neighbours has 6 Sn at 2.65 to 2.74 Å and 4 Fe at 2.73 Å. By the cell's stress and the host's bulk modulus, each atom of Ru would swell the crystal by 3.7 Å³, or 20% of a mean atom's volume. The Ru has a moment of 0.51 μB, along the host's. It changes the crystal's net moment by −1.70 μB.", "On Sn2 the Ru would change the volume by −7.5 Å³, has a moment of 1.47 μB along the host's, and has 6 Fe at 2.72 Å and 3 Sn at 2.83 Å. On Sn1 it would change the volume by −8.9 Å³, ends 0.94 Å off the site, has a moment of 1.82 μB along the host's, and has 6 Fe at 2.74 Å.", "No site between the atoms was calculated. Each cell was relaxed again after the Ru had been pushed 0.3 Å off its place, so that no symmetry could hold it. That lowered the cell's energy by 0.41 eV for the lone Ru on Sn1, and the results above are for that form. A lower form may still have been missed. Zero-point motion and the entropy of vibrations are left out."]}, "run_times": {"this_property": ["Choice of a supercell: 3 s on 16 vCPUs (Intel Xeon).", "r²SCAN single point (6 atoms, 1,536 k-points, spin-polarised): 33 s on 4 vCPUs (AMD EPYC).", "r²SCAN single point, 2 runs (6 atoms, 1,536 k-points, spin-polarised): 57 to 58 s each on 4 vCPUs (AMD EPYC).", "r²SCAN single point, 12 runs (48 atoms, spin-polarised): from 41 s (3×3×3 k-mesh) to 5.6 min (192 k-points) on 16 vCPUs (AMD EPYC), summing to 28 min.", "r²SCAN relaxation in a fixed cell, 10 runs (48 atoms, 3×3×3 k-mesh, spin-polarised): from 38 s (4 steps) to 4.5 min (8 steps) on 16 vCPUs, summing to 22 min.", "Together these used 14 vCPU-hours.", "Its runs, timed or not, include those on the perfect crystal, but not any shared ones behind its elements' energies and its competing phases."]}}